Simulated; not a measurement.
{"formula": "LaRh", "space_group": "Cmcm", "property": "relaxed structure and ground state", "method": {"name": "vdW-DF3-opt2", "program": "VASP 6.6.1", "in_general": "The crystal is relaxed with density functional theory in VASP, a plane-wave PAW code, using vdW-DF3-opt2, a nonlocal van der Waals functional, with spin. DFT starts from a learned potential's guess (PET-MAD or PET-OMat) where that lies near the starting structure, and from the starting structure too where the guess goes far. A few collinear magnetic orders are tried wherever a moment survives, and the relaxation keeps the starting symmetry unless such an order lowers it. All this is at 0 K, for perfectly ordered crystals, without zero-point energy, spin–orbit coupling or a Hubbard U. VASP gives the energies, forces and stresses, and our own optimiser moves the atoms and the cell, with the stress corrected for the finite cutoff."}, "structure": {"cell": {"a": 3.95, "b": 11.217, "c": 4.182}, "sites": [["La", "4c", 0, 0.139, 0.25], ["Rh", "4c", 0, 0.4104, 0.25]], "relaxed_in": "vdW-DF3-opt2", "starting_structure": "a calculated one from the Materials Project", "before_relaxation": {"space_group": "Cmcm", "cell": {"a": 3.965, "b": 11.485, "c": 4.148}, "sites": [["La", "4c", 0, 0.1386, 0.25], ["Rh", "4c", 0, 0.4116, 0.25]]}}, "values": {"volume_Å3_per_atom": 23.16, "density_g_per_cm3": 8.67, "formation_energy_eV_per_atom": -0.732, "band_gap_eV": 0.0, "magnetic_order": "none"}, "notes_on_the_results": {"notes": ["Relaxed LaRh: space group Cmcm, 4 atoms in the primitive cell, 23.16 Å³ per atom, 8.67 g/cm³", "Neighbours: La has 7 Rh (4 at 2.93, 1 at 3.04 and 2 at 3.24 Å) and 8 La (2 at 3.75, 4 at 3.80 and 2 at 3.95 Å). Rh has 2 Rh at 2.90 Å and 7 La (4 at 2.93, 1 at 3.04 and 2 at 3.24 Å).", "Formation energy: −0.732 eV per atom, from double hcp La (space group P6_3/mmc) and fcc Rh (space group Fm-3m).", "Magnetism: no moments. No lower state came from starting with parallel spins.", "Band gap (vdW-DF3-opt2): none, so it is a metal. The density of states at the Fermi level, averaged over about 0.1 eV, is 0.40 per eV per atom."]}, "run_times": {"this_calculation": ["VASP, vdW-DF3-opt2 single point, 3 runs (4 atoms, light settings): from 34 s (75 k-points, spin-polarised) to 84 s (240 k-points, spin-polarised) on 16 vCPUs, summing to 2.5 min.", "The learned potential PET-OMat, finite-difference Hessian to precondition DFT's relaxation, 2 runs (4 atoms): 8 to 9 s each on 4 vCPUs (Intel Xeon).", "VASP, vdW-DF3-opt2 relaxation, 2 runs (4 atoms): 2.5 min (200 k-points, 4 steps) and 6.0 min (1,200 k-points, 3 steps) on 16 vCPUs (AMD EPYC).", "VASP, vdW-DF3-opt2 single point with band energies (4 atoms, 480 k-points, bands at 238 k-points): 2.3 min on 16 vCPUs (AMD EPYC).", "Together these used 3.5 vCPU-hours."]}}